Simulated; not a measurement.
{"formula": "Hf2Cu", "space_group": "I4/mmm", "property": "relaxed structure and ground state", "method": {"name": "BEEF-vdW", "program": "VASP 6.6.1", "in_general": "The crystal is relaxed with density functional theory in VASP, a plane-wave PAW code, using BEEF-vdW, a nonlocal van der Waals functional that was trained on molecules, solids and surfaces, with spin. DFT starts from a learned potential's guess (PET-MAD or PET-OMat) where that lies near the starting structure, and from the starting structure too where the guess goes far. A few collinear magnetic orders are tried wherever a moment survives, and the relaxation keeps the starting symmetry unless such an order lowers it. All this is at 0 K, for perfectly ordered crystals, without zero-point energy, spin–orbit coupling or a Hubbard U. VASP gives the energies, forces and stresses, and our own optimiser moves the atoms and the cell, with the stress corrected for the finite cutoff."}, "values": {"volume_Å3_per_atom": 18.95, "density_g_per_cm3": 12.28, "formation_energy_eV_per_atom": -0.161, "band_gap_eV": 0.0, "magnetic_order": "none"}, "structure": {"cell": {"a": 3.186, "c": 11.202}, "sites": [["Hf", "4e", 0, 0, 0.343], ["Cu", "2a", 0, 0, 0]], "relaxed_in": "BEEF-vdW", "starting_structure": "a measured one from the Crystallography Open Database", "before_relaxation": {"space_group": "I4/mmm", "cell": {"a": 3.17, "c": 11.133}, "sites": [["Hf", "4e", 0, 0, 0.34], ["Cu", "2a", 0, 0, 0]]}}, "measured": ["Measured at an unlisted temperature: a = 3.170 Å and c = 11.133 Å (Transactions of the Metallurgical Society of AIME 224, 195, 1962; COD 1524980). The relaxed volume is 1.6% larger. In the measured cell, the relaxed fractional coordinates put every atom within 0.04 Å of its measured place."], "notes_on_the_results": {"notes": ["Relaxed Hf₂Cu: space group I4/mmm, 3 atoms in the primitive cell, 18.95 Å³ per atom, 12.28 g/cm³", "Neighbours: Hf has 4 Cu at 2.86 Å and 9 Hf (4 at 3.07, 4 at 3.19 and 1 at 3.52 Å). Cu has 8 Hf at 2.86 Å and 4 Cu at 3.19 Å [distorted cuboctahedron].", "Formation energy: −0.161 eV per atom, from hcp Hf (space group P6_3/mmc) and fcc Cu (space group Fm-3m).", "Magnetism: no moments. No lower state came from starting with parallel spins.", "Band gap (BEEF-vdW): none, so it is a metal. The density of states at the Fermi level, averaged over about 0.1 eV, is 0.48 per eV per atom."]}, "run_times": {"this_calculation": ["VASP, BEEF-vdW single point, 3 runs (3 atoms, light settings): from 14 s (400 k-points) to 29 s (400 k-points, spin-polarised) on 16 vCPUs (Intel Xeon), summing to 63 s.", "The learned potential PET-OMat, finite-difference Hessian to precondition DFT's relaxation, 2 runs (3 atoms): 13 to 14 s each on 4 vCPUs (Intel Xeon).", "VASP, BEEF-vdW relaxation, 2 runs (3 atoms): 62 s (400 k-points, 4 steps) and 98 s (1,944 k-points, 3 steps) on 16 vCPUs.", "VASP, BEEF-vdW single point with band energies (3 atoms, 800 k-points, bands at 184 k-points): 47 s on 16 vCPUs (AMD EPYC).", "Together these used 74 vCPU-minutes."]}}